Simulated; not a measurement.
{"formula": "Pd20Te7", "space_group": "R-3", "property": "phonon-limited electrical resistivity", "method": {"name": "Harmonic phonons and their coupling to the electrons by linear response in PBEsol, without spin–orbit coupling, and then the Boltzmann equation, whose result our own script scales to the converged plasma energy", "program": "dft", "known_error": "In our tests on 16 compounds, which were without spin–orbit coupling, it gave 0.45 to 1.6 times the measured resistivities, and typically 0.75 times."}, "notes": ["The mesh of phonons stands for a supercell 11 Å wide. The electrons' smearing of 0.4 eV, with which the phonons were calculated, can hide a weak charge-density wave. For the sums over the Fermi surface, the phonons and their coupling were interpolated onto a much denser mesh.", "The resistivity that is given without an axis is the inverse of the conductivity's mean over directions, the mean free path is a mean too, and the plasma energy a root mean square.", "In our tests on 19 superconductors, which were without spin–orbit coupling, λ in PBEsol missed the value inferred from experiment by a factor of 1.4 on average.", "It's in PBEsol since the DFT code's linear response in r²SCAN, as we've set it up, could have outlasted the time that we give a run."], "structure": {"cell": {"a": 11.962, "c": 11.25}, "sites": [["Pd", "6c", 0, 0, 0.3787], ["Pd", "18f", -0.0037, 0.2263, 0.4543], ["Pd", "18f", 0.0342, 0.1719, 0.1803], ["Pd", "18f", 0.0543, 0.263, 0.9333], ["Te", "3a", 0, 0, 0], ["Te", "18f", 0.0335, 0.2315, 0.6858]], "relaxed_in": "r²SCAN", "starting_structure": "a calculated one from the Materials Project"}, "values": {"resistivity_300K_microohm_cm": 98, "resistivity_by_axis_300K_microohm_cm": {"a": 92, "c": 110}, "resistivity_rise_300K_percent_per_K": 0.34, "resistivity_77K_microohm_cm": 21, "resistivity_of_8nm_wire_along_best_of_three_axes_300K_microohm_cm": 120, "current_weighted_mean_free_path_300K_nm": 2.9, "drude_lifetime_300K_fs": 8.6, "electronic_thermal_conductivity_by_wiedemann_franz_300K_W_per_m_K": 7.5, "plasma_energy_eV": 2.4, "plasma_energy_by_axis_eV": {"a": 2.5, "c": 2.2}, "root_mean_square_fermi_speed_1e6_m_per_s": 0.28, "states_of_both_spins_at_fermi_level_per_eV_per_atom": 0.48, "electron_phonon_coupling_lambda": 0.52, "transport_electron_phonon_coupling": 0.51, "phonon_energy_below_which_half_of_the_transport_coupling_lies_meV": 7.9, "phonon_energy_below_which_half_of_the_resistivity_at_77K_lies_meV": 6.9}, "ground_state": {"method": "r²SCAN", "program": "dft", "energy_above_hull_meV_per_atom": 0, "magnetic_order": "none"}, "notes_on_the_results": {"notes": ["The values aren't for the structure given, but for the one to which it relaxes again in PBEsol, where its volume is 3.2% smaller and its atoms move by up to 0.13 Å.", "In μΩ cm, the resistivity is 1207 times the transport coupling, λ_tr, over the square of the plasma energy in eV, times 0.99 for how fully 300 K excites the phonons, and times 0.93 for the rest: the current favours the states that scatter least, and the bands change within kT of the Fermi level. The rise with temperature and the value at 77 K are by Ziman's formula, which at 77 K lay 10 to 80% above the full Boltzmann equation in our tests.", "The mean free path is so short that a real crystal's resistivity would begin to saturate, below the value given. The wire is a square one along the best of three directions at right angles, whose walls scatter every electron diffusely. Wires in other directions may differ: in our two tests on cubic metals, they gave up to 7% more in NiAl, and about twice as much in ReO₃.", "The mean free path isn't scaled to the converged plasma energy, and its convergence with the mesh for the Fermi surface wasn't checked. With an eighth of the points on the mesh for the Fermi surface, the resistivity comes out within 1%, and the wire's differs by under 1%. The density of states on the mesh for the Fermi surface is 3% above the converged one, so λ is probably about as much too high. The figure that is given for the states at the Fermi level is the converged one, and not the mesh's. The phonons' own mesh wasn't refined. At q = (0, 1, 0.5) and q = (0.5, 0, 0.5) in the reciprocal axes of the cell that is given, where a distortion would double the primitive cell, the phonons are merely interpolated, so an instability there could be missed."]}, "run_times": {"this_property": ["PBEsol single point (27 atoms, 3×3×3 k-mesh): 25 s on 4 vCPUs (Intel Xeon).", "PBEsol single point (27 atoms, 250 k-points): 30 s on 16 vCPUs (Intel Xeon).", "PBEsol relaxation (27 atoms, 100 k-points, 6 steps): 12 s on 16 vCPUs (AMD EPYC).", "PBEsol DFPT electron–phonon coupling with its ground state, Boltzmann resistivity and Eliashberg equations (27 atoms, 108 k-points, 4-point q-mesh, 2,048-point fine k- and q-mesh): 62 min on 60 vCPUs (Intel Xeon).", "Together these used 62 vCPU-hours."]}}